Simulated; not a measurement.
{"formula": "Fe2IrO6", "space_group": "P4_2/mnm", "property": "altermagnetism and spin splitting", "method": {"name": "r²SCAN+U (U = 2.5 eV on Fe)", "program": "The DFT code and BoltzTraP2 26.3.1", "known_error": "Its classing of a given order agreed with a second analysis for all 137 antiferromagnets in our tests, and r²SCAN overstated the largest splitting by 40% in the one metal that we set against photoemission (Yang et al., arXiv:2405.12575)."}, "notes": ["These values belong to the calculated collinear order, which may well not be the real one, and another order would have others.", "The remaining notes are on the crystal's structure and ground state.", "The magnetic orders were compared without spin–orbit coupling, which is strong on Ir, and can change which is lowest.", "r²SCAN+U can choose the wrong magnetic order, or give one to a crystal that really has none."], "caution": "Some of these results are doubtful; see the notes after them.", "values": {"is_altermagnet": true, "largest_spin_moment_within_a_sphere_μB": 3.84, "wave_type": "d", "mean_splitting_in_the_top_1_eV_of_filled_states_eV": 0.085, "mean_splitting_in_the_bottom_1_eV_of_empty_states_eV": 0.074, "largest_splitting_in_those_filled_states_eV": 0.573, "largest_spin_polarisation_of_a_current_percent": 13, "is_clearly_below_other_sorts_of_order": null, "best_other_order_less_best_altermagnet_meV_per_magnetic_atom": 4.3}, "structure": {"cell": {"a": 4.54, "c": 9.13}, "sites": [["Fe", "4e", 0, 0, 0.3329], ["Ir", "2a", 0, 0, 0], ["O", "4f", 0.2933, 0.2933, 0], ["O", "8j", 0.3038, 0.3038, 0.3374]], "relaxed_in": "r²SCAN+U (U = 2.5 eV on Fe)", "starting_structure": "a guess, made by putting other elements into another crystal's structure, and relaxing or resizing it with learned potentials"}, "ground_state": {"method": "r²SCAN+U", "program": "dft", "energy_above_hull_meV_per_atom": 25, "magnetic_order": "antiferromagnetic"}, "notes_on_the_results": {"notes": ["Those differ slightly, which adds to the error of any difference between the runs, and can by itself fail a check.", "In the calculated order, spins are parallel out to 3.05 Å, and opposed in all of the Fe–Fe pairs at 3.55 Å and in all of the Fe–Ir pairs at 3.55 Å. The real crystal's pattern can be another.", "It is an altermagnet, of d-wave type. No translation or inversion takes one spin's atoms to the other's, but a fourfold screw rotation does. So the two spins' bands are split, with a sign that changes across two surfaces through Γ. Of the orders that were searched, the best that isn't an altermagnet lies 4.3 meV per Fe or Ir atom higher. An order that alternates from cell to cell is no altermagnet. For each of the 5 distinct ways to double the cell, the one that is most like this order was also run, with no atom moved from this order's own relaxed structure. The lowest of those, which alternates across the (001) planes, lies 27 meV per Fe or Ir atom higher. The energy that is given for the best other order counts the lowest of the doubled cells too.", "The splittings leave out spin–orbit coupling, and are between each band and the same band of the other spin at its k-point. A mean splitting is over a mesh of 1,009 k-points that is skewed to keep off the planes where symmetry allows no splitting. The largest splitting found in the top 1 eV of the filled states is 0.57 eV, between −1.43 and −0.85 eV from the Fermi level, at a point near k = (0.35, 0.25, 0.5). Bands are paired in order of energy, which understates a splitting where they cross. By BoltzTraP2, at 300 K and with one relaxation time for both spins, a current is polarised by up to 13%, one way along [1 1 0] and the other way along [1 −1 0]. Here k is in the reciprocal axes of the conventional cell. Spin–orbit coupling can quench or turn the moments of Ir, so the real order is unsure.", "The remaining notes are on the crystal's structure and ground state.", "Learned potentials relaxed some other structures of this formula and put them higher, and DFT didn't calculate them, so one may still be lower.", "The crystal comes out as a metal with its U, which suits insulators: a U favours moments, and an order of charges or orbitals that would open a gap can be missed."]}, "run_times": {"this_property": ["r²SCAN+U single point with band energies (18 atoms, 486 k-points, bands at 504 k-points, spin-polarised): 85 s on 16 vCPUs (AMD EPYC).", "BoltzTraP2, band interpolation and Boltzmann transport for one spin (18 atoms, 5 bands, 183 irreducible k-points): 2 s on 16 vCPUs (AMD EPYC).", "r²SCAN+U single point, 4 runs (spin-polarised): from 15 s (18 atoms, 256 k-points) to 69 s (36 atoms, 128 k-points) on 16 vCPUs, summing to 3.0 min.", "r²SCAN+U single point, 2 runs (36 atoms, 128 k-points, spin-polarised): 56 to 82 s each on 16 vCPUs.", "Together these used 1.8 vCPU-hours."]}}